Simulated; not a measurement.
{"formula": "CoIr", "space_group": "Pnma", "property": "Mössbauer parameters", "of": {"nucleus": "193Ir"}, "method": {"name": "r²SCAN", "program": "dft", "known_error": "These runs use the DFT code's usual PAW data, as the ground state did."}, "notes": ["The hyperfine field rests on the calculated magnetic order, leaves out its orbital and dipolar parts, which can be as large, and isn't given as a value. It has hardly been tested at this nucleus, and may be several times off.", "Spin–orbit coupling is left out, which can move the gradients at and beside Ir. In our tests it moved some heavy elements' by next to nothing, and Bi's in Bi₂Se₃ by over half.", "The gradients are those of the magnetic state, whose order, uneven filling of the orbitals or slight distortion can give a site a gradient or an asymmetry that the structure's symmetry forbids.", "The remaining notes are on the crystal's structure and ground state.", "r²SCAN puts the magnetic metals Cr, Fe and Co too low in energy beside many of their compounds, so one that has been made can seem unstable, most of all where that element is among its competing phases.", "r²SCAN can give a metal moments that are too large, or that the real one lacks, and can choose the wrong order."], "caution": "The crystal's structure or ground state is in some doubt; see the notes after the results.", "structure": {"cell": {"a": 4.556, "b": 4.218, "c": 5.258}, "sites": [["Co", "4c", 0.0796, 0.25, 0.1247], ["Ir", "4c", 0.0858, 0.25, 0.6265]], "relaxed_in": "r²SCAN", "starting_structure": "a calculated one from the Alexandria database"}, "values": {"sites": {"Ir": {"isomer_shift_mm_per_s": 0.64, "quadrupole_splitting_mm_per_s": 0.45, "Vzz_1e21_V_per_m2": 2.88, "asymmetry": 0.14, "Vzz_axis": "at 80° to its shortest bond (to Co)", "contact_hyperfine_field_T": null}}}, "ground_state": {"method": "r²SCAN", "program": "dft", "energy_above_hull_meV_per_atom": 49, "magnetic_order": "ferromagnetic"}, "notes_on_the_results": {"notes": ["The parameters are for atoms at rest. Velocities are for the γ ray of 73 keV. The splitting has the sign of eQVzz, for the ground level's tabulated quadrupole moment Q of +751 mb (Stone, IAEA, INDC(NDS)-0833, 2021).", "At Ir the calculation gives a contact hyperfine field of −86.2 T, counted as positive along the crystal's net spin moment.", "By Löwdin's projections in the DFT code, Ir's d orbitals hold 7.97 electrons, and dxy + dx²−y² − (dxz + dyz)/2 − dz² is +0.05, with z along the axis of Vzz. These counts move charge from anions to cations, so they compare only between sites with like neighbours, and to about 0.03 electron. A positive imbalance makes Vzz more positive, but uneven p orbitals, which aren't counted, often outweigh it.", "The isomer shift is against Ir metal, from the density at the nucleus by a straight line that is fitted to the measured shifts of 7 sites. So few sites make the known error itself unsure, and five of them are complex ions, which we calculated in salts of our own choice.", "The remaining notes are on the crystal's structure and ground state.", "Another structure of this formula, one from the Materials Project in space group P-6m2, lies 38 meV per atom below the crystal."]}, "run_times": {"this_property": ["r²SCAN single point with electric field gradients (8 atoms, 3,900 k-points, spin-polarised): 54 s on 16 vCPUs (Intel Xeon).", "r²SCAN single point with electric field gradients on a coarser k-mesh as a check (8 atoms, 1,760 k-points, spin-polarised): 44 s on 16 vCPUs (Intel Xeon).", "r²SCAN single point (8 atoms, 864 k-points, spin-polarised): 36 s on 16 vCPUs (AMD EPYC).", "Together these used 36 vCPU-minutes."]}}